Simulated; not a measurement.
{"formula": "K4La3NpSe8", "space_group": "R-3m", "property": "relaxed structure and formation energy", "method": {"name": "r²SCAN+rVV10", "program": "dft", "known_error": "On compounds of Pa to Cm in our tests, with or without rVV10, it missed over 50 measured formation enthalpies by 0.07 to 0.08 eV per atom and 147 volumes by 2.2% on average."}, "notes": ["A learned potential took the relaxation's first steps, and DFT finished it. No distortion of lower symmetry was looked for, except any that an order of spins or orbitals brings, so the crystal may be unstable against one.", "The values with spin–orbit coupling rest on a further run, with no atom moved and the spins started along c. All the others leave it out. With Pa to Cm we haven't tested the coupling's effect on the formation energy against measurement, and it can differ much between functionals and between programs.", "The hull is built from a list of measured and predicted phases of these elements, in the same method. Most of those were relaxed by a learned potential and then loosely by DFT, which in a few left the potential's cell as it was.", "In our tests the cohesive energies of Th to Cm missed by up to 1 eV per atom.", "A label such as K1 counts that element's sites, in the structure's order.", "The formation energy is relative to bcc K, double hcp La, α-Np and trigonal Se.", "Our list of phases has no other structure of this formula, so none was compared.", "A partly filled 5f shell has several states in r²SCAN, and a calculation can end in one that is up to 0.1 eV per atom above the lowest, with another gap and another ranking of the magnetic orders.", "The moments on neptunium are the spins alone, without the orbital moment, which opposes the spin and is usually as large or larger. The real moments on neptunium, and their order, may be quite different, or they may vanish.", "Neptunium has no stable isotope, so this crystal is radioactive.", "With spin–orbit coupling a gap in r²SCAN+rVV10 is usually too narrow, so it needn't be nearer the real one than the gap without.", "r²SCAN+rVV10 can choose the wrong magnetic order, or give one to a crystal that really has none."], "caution": "Some of these results are doubtful; see the notes after them.", "structure": {"cell": {"a": 8.78, "c": 22.6}, "sites": [["K", "3a", 0, 0, 0], ["K", "9e", 0.5, 0, 0], ["La", "9d", 0.5, 0, 0.5], ["Np", "3b", 0, 0, 0.5], ["Se", "6c", 0, 0, 0.239], ["Se", "18h", 0.1643, 0.8357, 0.5714]], "relaxed_in": "r²SCAN+rVV10", "before_relaxation": {"source": "a calculated one from the Alexandria database", "space_group": "R-3m", "cell": {"a": 8.828, "c": 23.007}, "sites": [["K", "3a", 0, 0, 0], ["K", "9e", 0.5, 0, 0], ["La", "9d", 0.5, 0, 0.5], ["Np", "3b", 0, 0, 0.5], ["Se", "6c", 0, 0, 0.2376], ["Se", "18h", 0.1634, 0.8366, 0.5699]]}}, "values": {"formation_energy_eV_per_atom": -2.023, "energy_above_hull_meV_per_atom": 1, "cohesive_energy_eV_per_atom": 4.71, "band_gap_eV": 1.24, "density_g_per_cm3": 4.76, "volume_Å3_per_atom": 31.43, "magnetic_order": "ferromagnetic", "kind_of_order_is_decided_in_this_method": false, "net_moment_μB_per_formula_unit": 4.0, "formation_energy_with_spin_orbit_eV_per_atom": -2.01, "band_gap_with_spin_orbit_eV": 1.01, "dimensions_of_bonding": 3, "is_polar": false, "nearest_neighbours_Å": {"Np–Se": 2.97, "La–Se": 3.02, "K–Se": 3.31}, "neighbours": {"K1": "6 Se at 3.35 Å [KSe₆ octahedron, angles 83 to 97°]", "K2": "6 Se at 3.31 Å [KSe₆ octahedron, angles 82 to 98°]", "La": "6 Se at 3.02 Å [LaSe₆ octahedron, angles 85 to 95°]", "Np": "6 Se at 2.97 Å [NpSe₆ octahedron, angles 87 to 93°]", "Se1": "3 La at 3.02 Å and 3 K at 3.31 Å", "Se2": "1 Np at 2.97 Å, 2 La at 3.02 Å and 3 K (2 at 3.31 and 1 at 3.35 Å)"}, "lowest_mixture_of_other_formulas": [{"formula": "KLaSe2", "space_group": "R-3m", "share_of_atoms": 0.75, "formation_energy_eV_per_atom": -2.097, "structure_is_by_analogy": true}, {"formula": "KNpSe2", "space_group": "R-3m", "share_of_atoms": 0.25, "formation_energy_eV_per_atom": -1.807, "structure_is_from": "Alexandria"}], "energy_above_that_mixture_meV_per_atom": 1}, "notes_on_the_results": {"notes": ["Another state ties with parallel spins, which are shown by convention.", "Through its 6 Se, La shares edges with 4 La and 2 Np. Through its 6 Se, Np shares edges with 6 La. That count leaves out K.", "The magnetic order is undecided, since the lowest states are too close to rank with confidence. The spins lie 8.8 Å or more apart and hardly couple, so they would be paramagnetic at all but the lowest temperatures.", "The gap depends on the order: in r²SCAN+rVV10 and on the same k-points, another state, with opposed spins and no net moment, has a gap that is 0.11 eV wider.", "Whether the band gap is direct is left open, since the calculated cell is nearly 4 copies of a smaller one, whose bands it folds together. r²SCAN puts the filled 5f levels of neptunium too high and the empty ones too low, so the real gap may be much wider than r²SCAN's.", "A run with spin–orbit coupling can settle in several states, so it was started both afresh and from the saved density of a run without the coupling. The start from the density gives the values with the coupling, since it ended 333 meV per Np atom below the fresh start, which had a gap of 0.26 eV. These starts can't rule out a still lower state. Each run that read the density was on the DFT code, and its time includes a repeat of the run that saved it."]}, "run_times": {"relaxation_and_ground_state": ["The learned potential PET-OMat, first guess at the structure, which DFT may not use (16 atoms): 16 s on 4 vCPUs (Intel Xeon).", "r²SCAN+rVV10 single point, 3 runs (16 atoms, spin-polarised): from 83 s (16 k-points, light settings) to 1.9 min (25 k-points) on 4 vCPUs (Intel Xeon), summing to 5.1 min.", "r²SCAN+rVV10 single point, 5 runs (spin-polarised): from 46 s (16 atoms, 108 k-points) to 9.8 min (32 atoms, 54 k-points) on 16 vCPUs (Intel Xeon), summing to 14 min.", "r²SCAN+rVV10 relaxation (16 atoms, 25 k-points, spin-polarised, 6 steps): 1.7 min on 16 vCPUs (Intel Xeon).", "r²SCAN+rVV10 single point with band energies, 3 runs (16 atoms, spin-polarised): from 42 s (16 k-points, bands at 9 k-points) to 2.0 min (108 k-points, bands at 35 k-points) on 16 vCPUs (Intel Xeon), summing to 3.7 min.", "r²SCAN+rVV10+SOC single point with band energies, 2 runs (16 atoms, 16 k-points): 4.2 min (bands at 9 k-points) and 14 min (with a search for the band edges over many further k-points) on 16 vCPUs (Intel Xeon).", "r²SCAN+rVV10+SOC single point with band energies, 2 runs (16 atoms, 16 k-points): 9.9 min (bands at 9 k-points) and 29 min (with a search for the band edges over many further k-points) on 4 vCPUs (Intel Xeon).", "Together these used 13 vCPU-hours."]}}